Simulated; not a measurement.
{"formula": "La2NHTe", "space_group": "I-4m2", "property": "Bader charges", "method": {"name": "r²SCAN, with Bader's analysis of the density", "program": "our DFT code", "known_error": "In our tests on over 100 crystals, our DFT code's and VASP's mean charges of an element differed by 0.01 e in the median, and by about 0.3 e at most, in perchlorates, where our DFT code's match a calculation with all the electrons."}, "notes": ["A Bader charge is not an oxidation state: in a salt it's usually smaller, and in an alloy it also counts how the atoms share the space.", "Our own script averages the atoms' charges, and gives any maximum of the density on a bond between two like atoms of a non-metal or metalloid to those atoms.", "The values leave out spin–orbit coupling.", "The remaining notes are on the crystal's structure and ground state.", "With spin–orbit coupling a gap in r²SCAN is usually too narrow, so it needn't be nearer the real one than the gap without."], "caution": "The crystal's structure or ground state is in some doubt; see the notes after the results.", "values": {"mean_charges_e": {"La": 1.81, "N": -1.68, "H": -0.64, "Te": -1.29}, "mean_basin_volumes_Å3": {"La": 21.6, "N": 16.7, "H": 8.7, "Te": 41.6}}, "structure": {"cell": {"a": 4.05, "c": 13.44}, "sites": [["La", "4e", 0, 0, 0.3465], ["N", "2c", 0, 0.5, 0.25], ["H", "2d", 0, 0.5, 0.75], ["Te", "2a", 0, 0, 0]], "relaxed_in": "r²SCAN", "starting_structure": "a calculated one from the Alexandria database"}, "ground_state": {"method": "r²SCAN", "program": "our DFT code", "energy_above_hull_meV_per_atom": 0, "magnetic_order": "none"}, "notes_on_the_results": {"notes": ["The remaining notes are on the crystal's structure and ground state.", "Without spin–orbit coupling, a narrow gap in r²SCAN of a compound of Sb, Te, Hg or Tl can be too wide as well as too narrow."]}, "run_times": {"this_property": ["Our DFT code, r²SCAN single point with Bader charges (5 atoms, 400 k-points): 11 s on 4 vCPUs (Intel Xeon)."]}}